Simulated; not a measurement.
{"formula": "C7H9N", "space_group": "C2/c", "property": "electric field gradients and quadrupole couplings", "method": {"name": "r²SCAN+rVV10", "program": "dft", "known_error": "In our tests on 74 crystals, 83 quadrupole couplings of various elements lay typically 10% from the measured ones, and within 25% four times in five, though small ones can be far off."}, "notes": ["The gradients are for atoms at rest. Vzz is the tensor's principal value of largest size. A coupling is the size of eQVzz/h, for the isotope's tabulated quadrupole moment Q (Stone, IAEA, INDC(NDS)-0833, 2021). A site's number counts its element's sites in the structure's order.", "Our tests had no ²H, and no ¹⁴N in a molecule. Where water or a CH₃, NH₃ or NH₄ group turns, a measured coupling is an average, and can be far smaller.", "The remaining notes are on the crystal's structure and ground state.", "In a crystal of molecules, the gap in r²SCAN+rVV10 was typically 35 to 45% narrower than by G₀W₀ in our tests."], "structure": {"cell": {"a": 12.901, "b": 6.223, "c": 9.229, "beta": 127.75}, "sites": [["C", "4e", 0, 0.1156, 0.25], ["C", "8f", 0.0833, 0.2201, 0.9039], ["C", "8f", 0.0886, -0.0039, 0.9127], ["C", "8f", 0.1847, 0.1169, 0.5912], ["H", "4e", 0, 0.2906, 0.25], ["H", "8f", 0.1496, 0.3142, 0.0277], ["H", "8f", 0.1624, 0.0851, 0.686], ["H", "8f", 0.1812, 0.2903, 0.5717], ["H", "8f", 0.2151, 0.4384, 0.3429], ["N", "4e", 0, 0.669, 0.25]], "relaxed_in": "r²SCAN+rVV10", "starting_structure": "a measured one from the Crystallography Open Database"}, "values": {"sites": {"C1": {"Vzz_1e21_V_per_m2": 3.4, "asymmetry": 0.03}, "C2": {"Vzz_1e21_V_per_m2": 2.42, "asymmetry": 0.59}, "C3": {"Vzz_1e21_V_per_m2": 3.13, "asymmetry": 0.3}, "C4": {"Vzz_1e21_V_per_m2": 0.78, "asymmetry": 0.1}, "H1": {"Vzz_1e21_V_per_m2": 2.57, "asymmetry": 0.07, "isotope": "2H", "quadrupole_coupling_size_MHz": 0.178, "highest_NQR_line_MHz": 0.136}, "H2": {"Vzz_1e21_V_per_m2": 2.82, "asymmetry": 0.09, "isotope": "2H", "quadrupole_coupling_size_MHz": 0.195, "highest_NQR_line_MHz": 0.15}, "H3": {"Vzz_1e21_V_per_m2": 2.77, "asymmetry": 0.03, "isotope": "2H", "quadrupole_coupling_size_MHz": 0.191, "highest_NQR_line_MHz": 0.145}, "H4": {"Vzz_1e21_V_per_m2": 2.83, "asymmetry": 0.04, "isotope": "2H", "quadrupole_coupling_size_MHz": 0.196, "highest_NQR_line_MHz": 0.149}, "H5": {"Vzz_1e21_V_per_m2": 2.72, "asymmetry": 0.03, "isotope": "2H", "quadrupole_coupling_size_MHz": 0.188, "highest_NQR_line_MHz": 0.142}, "N": {"Vzz_1e21_V_per_m2": -9.88, "asymmetry": 0.36, "Vzz_axis": "along b", "isotope": "14N", "quadrupole_coupling_size_MHz": 4.88, "highest_NQR_line_MHz": 4.1}}}, "ground_state": {"method": "r²SCAN+rVV10", "program": "dft", "energy_above_hull_meV_per_atom": 128, "magnetic_order": "none"}, "notes_on_the_results": {"notes": ["By Löwdin's projections, N's p orbital along the axis of Vzz holds 1.62 electrons, and the two across it 1.14 each on average. These counts move charge from anions to cations, so they compare only between sites with like neighbours, and to about 0.03 electron. In our tests such counts followed large changes of a gradient, but not always those of about 10%.", "The remaining notes are on the crystal's structure and ground state.", "Its volume ends 8% smaller than in the measured structure from which it began. The calculation leaves out thermal and zero-point expansion."]}, "run_times": {"this_property": ["r²SCAN+rVV10 single point with electric field gradients (34 atoms, 144 k-points): 4 s on 16 vCPUs (AMD EPYC).", "r²SCAN+rVV10 single point (34 atoms, 144 k-points): 7 s on 16 vCPUs (AMD EPYC).", "Together these used 2.9 vCPU-minutes."]}}